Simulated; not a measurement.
{"formula": "FeWO4", "space_group": "P2/c", "property": "relaxed structure and ground state", "method": {"name": "PBE+U (U = 3.5 eV on Fe and 6.2 eV on W)", "program": "dft", "in_general": "The crystal is relaxed with density functional theory in a plane-wave PAW code, using PBE+U, with spin. That is PBE, a GGA functional, with Dudarev's U of 2.4 eV on V, 2.8 eV on Cr, 3.9 eV on Mn, 3.5 eV on Fe, 3.32 eV on Co, 6.2 eV on Ni, 4.38 eV on Mo and 6.2 eV on W. DFT starts from a learned potential's guess (PET-MAD or PET-OMat) where that lies near the starting structure, and from the starting structure too where the guess goes far. A few collinear magnetic orders are tried wherever a moment survives, and the relaxation keeps the starting symmetry unless such an order, or an order of the orbitals, lowers it. All this is at 0 K, for perfectly ordered crystals, without zero-point energy, spin–orbit coupling or long-range dispersion forces. Each U acts on the metal's d orbitals, made orthogonal to its neighbours' orbitals. The values are those that Wang et al. use (2021, Sci. Rep. 11, 15496), but we refitted V's, Cr's and Fe's to measured enthalpies, since theirs act on other orbitals and are too strong on these. With a U the d electrons can settle in several states. So where a magnetic ion's electrons have a choice of orbitals, or a magnet has little or no gap, the DFT code searches for the lowest state within the cell. Where its orbitals have less symmetry than the crystal, the atoms are free to follow.", "caveats": ["The reference energies of O₂, F₂, Cl₂ and each metal with a U, and most values of U, were fitted to measured formation enthalpies, which may have included this crystal's."]}, "caution": "Some of these results are doubtful; see the notes after them.", "values": {"volume_Å3_per_atom": 11.67, "density_g_per_cm3": 7.2, "formation_energy_eV_per_atom": -2.042, "band_gap_eV": 2.24, "least_direct_gap_eV": 2.28, "magnetic_order": "antiferromagnetic", "net_spin_moment_μB_per_formula_unit": 0.0, "largest_atomic_spin_moment_μB": 3.43}, "structure": {"cell": {"a": 4.817, "b": 5.755, "c": 5.054, "beta": 90.25}, "sites": [["Fe", "2e", 0, 0.1714, 0.25], ["W", "2f", 0.5, 0.6781, 0.25], ["O", "4g", 0.246, 0.127, 0.6079], ["O", "4g", 0.2906, 0.3908, 0.0655]], "relaxed_in": "PBE+U (U = 3.5 eV on Fe and 6.2 eV on W)", "starting_structure": "a measured one from the Crystallography Open Database", "before_relaxation": {"space_group": "P2/c", "cell": {"a": 4.73, "b": 5.703, "c": 4.952, "beta": 90}, "sites": [["Fe", "2e", 0, 0.1744, 0.25], ["W", "2f", 0.5, 0.6799, 0.25], ["O", "4g", 0.2462, 0.1256, 0.6096], ["O", "4g", 0.2841, 0.395, 0.066]]}}, "measured": ["Measured at an unlisted temperature: a = 4.730 Å, b = 5.703 Å, c = 4.952 Å and β = 90.00° (Zeitschrift für Kristallographie 124, 192, 1967; COD 9008124). The relaxed volume is 4.9% larger. In the measured cell, the relaxed fractional coordinates put every atom within 0.04 Å of its measured place."], "notes_on_the_results": {"notes": ["Relaxed FeWO₄: space group P2/c, 12 atoms in the primitive cell, 11.67 Å³ per atom, 7.20 g/cm³", "Neighbours: Fe has 6 O (2 at 2.11, 2 at 2.17 and 2 at 2.21 Å) [FeO₆ octahedron, angles 78 to 106°]. W has 6 O (2 at 1.81, 2 at 1.93 and 2 at 2.15 Å) [WO₆ octahedron, uneven bonds, angles 74 to 103°]. O1 has 1 W at 1.81 Å and 2 Fe at 2.17 and 2.21 Å. O2 has 2 W at 1.93 and 2.15 Å and 1 Fe at 2.11 Å. The shortest Fe–Fe distance is 3.21 Å, W–W 3.25 Å and Fe–W 3.59 Å.", "Formation energy: −2.042 eV per atom, from Fe's fitted energy, W's fitted energy and O₂'s fitted energy.", "Magnetism: antiferromagnetic, with no net moment. Spins are parallel out to 4.55 Å, and opposed in all of the Fe–Fe pairs at 4.82 Å and in none at 5.05 Å. The spins form alternating (100) layers, 4.8 Å apart. The moments within atomic spheres, whose radii are about 0.4 of each atom's shortest bond and so grow with it, are Fe ±3.43 μB.", "This is the lowest state found from 13 collinear starts. On the structure relaxed from parallel spins, rougher runs with fewer k-points give the states these energies in meV per Fe, by the share of Fe–Fe pairs that are opposed: this order (none at 3.21 Å, none at 4.55 Å and all at 4.82 Å), −3.1; none at 3.21 Å, all at 4.55 Å and none at 4.82 Å, −2.4; none at 3.21 Å, all at 4.55 Å and all at 4.82 Å, −0.6; half at 3.21 Å, half at 4.55 Å and all at 4.82 Å, −0.1; parallel, 0; all at 3.21 Å, all at 4.55 Å and none at 4.82 Å, +1.9. With the full k-points, and relaxed only where that promised a gain, this state lies 3.1 meV per Fe below parallel spins. Relaxing this order promised next to no gain, so its structure is the one to which the parallel start relaxed. The list leaves out further states, from +0.2 up.", "Occupations of the d shells' natural orbitals, out of 1 for each spin, with U = 3.5 eV on Fe and 6.2 eV on W: Fe, majority 1.00 × 3, 0.99 × 2 and minority 0.98, 0.10, 0.09, 0.03 × 2; W, 0.39 × 2, 0.35, 0.34, 0.31 in both spins.", "These electrons may settle in several states, and this is the lowest that a search found in this cell.", "Band gap (PBE+U): 2.24 eV, indirect. The least direct gap is 2.28 eV. That is in the zone of the magnetic cell, which is twice as large as the crystal's primitive cell and folds its bands."]}, "run_times": {"this_calculation": ["PBE+U single point, 24 runs: from 6 s (12 atoms, 48 k-points, light settings) to 2.5 min (12 atoms, 72 k-points, spin-polarised) on 4 vCPUs (Intel Xeon), summing to 12 min.", "PBE+U single point (24 atoms, 128 k-points, spin-polarised): 28 s on 16 vCPUs (AMD EPYC).", "PBE+U search for the lowest filling of the orbitals, 2 runs (spin-polarised, light settings): 16 s (24 atoms, 12 k-points) and 70 s (12 atoms, 3×3×3 k-mesh) on 4 vCPUs (Intel Xeon).", "PBE+U relaxation (12 atoms, 72 k-points, spin-polarised, 9 steps): 34 s on 16 vCPUs (AMD EPYC).", "PBE+U single point with band energies, 3 runs (24 atoms, 128 k-points, spin-polarised): from 20 s (bands at 10 k-points) to 27 s (bands at 38 k-points) on 16 vCPUs (AMD EPYC), summing to 68 s.", "Together these used 89 vCPU-minutes."]}}